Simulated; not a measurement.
{"formula": "LaAuZnGe2", "space_group": "I-4m2", "property": "electric field gradients and quadrupole couplings", "method": {"name": "r²SCAN", "program": "dft", "known_error": "These runs use's own PAW data, which differ from the ground state's."}, "notes": ["The gradients are for atoms at rest. Vzz is the tensor's principal value of largest size. A coupling is the size of eQVzz/h, for the isotope's tabulated quadrupole moment Q (Stone, IAEA, INDC(NDS)-0833, 2021).", "Spin–orbit coupling is left out, which can move the gradients at and beside Au. In our tests it moved some heavy elements' by next to nothing, and Bi's in Bi₂Se₃ by over half."], "caution": "Some of these results are doubtful; see the notes after them.", "values": {"sites": {"La": {"Vzz_1e21_V_per_m2": 1.75, "asymmetry": 0.0, "isotope": "139La", "quadrupole_coupling_size_MHz": 8.7, "highest_NQR_line_MHz": 1.87}, "Au": {"Vzz_1e21_V_per_m2": -9.18, "asymmetry": 0.0, "Vzz_axis": "along c", "isotope": "197Au", "quadrupole_coupling_size_MHz": 121, "highest_NQR_line_MHz": 60.7}, "Zn": {"Vzz_1e21_V_per_m2": -3.47, "asymmetry": 0.0, "isotope": "67Zn", "quadrupole_coupling_size_MHz": 10.2, "highest_NQR_line_MHz": 3.07}, "Ge": {"Vzz_1e21_V_per_m2": 7.18, "asymmetry": 0.11, "isotope": "73Ge", "quadrupole_coupling_size_MHz": 34.0, "highest_NQR_line_MHz": 5.66}}}, "structure": {"cell": {"a": 4.404, "c": 10.474}, "sites": [["La", "2a", 0, 0, 0], ["Au", "2c", 0, 0.5, 0.25], ["Zn", "2d", 0, 0.5, 0.75], ["Ge", "4e", 0, 0, 0.382]], "relaxed_in": "r²SCAN", "starting_structure": "a calculated one from the Alexandria database"}, "ground_state": {"method": "r²SCAN", "program": "dft", "energy_above_hull_meV_per_atom": 27, "magnetic_order": "none"}, "notes_on_the_results": {"notes": ["By Löwdin's projections in the DFT code, Au's d orbitals hold 9.60 electrons, and dxy + dx²−y² − (dxz + dyz)/2 − dz² is +0.02, with z along the axis of Vzz. These counts move charge from anions to cations, so they compare only between sites with like neighbours, and to about 0.03 electron. A positive imbalance makes Vzz more positive, but uneven p orbitals, which aren't counted, often outweigh it.", "The gradient at Au is less sure than the known error says. Those of linear gold(I) were 11 to 38% too small, and those of square-planar gold(III) up to 1.9 mm/s off, most of all where the measured one is near zero.", "At La, Zn and Ge, a coarser mesh of k-points may change the gradient by up to a quarter, or by 0.04 × 10²¹ V/m² where it is small."]}, "run_times": {"this_property": ["r²SCAN single point with electric field gradients (5 atoms, 4,000 k-points): 2.0 min on 4 vCPUs (Intel Xeon).", "r²SCAN single point with electric field gradients on a coarser k-mesh as a check (5 atoms, 1,944 k-points): 27 s on 4 vCPUs (Intel Xeon).", "r²SCAN single point (5 atoms, 864 k-points): 26 s on 4 vCPUs (AMD EPYC).", "Together these used 12 vCPU-minutes."]}}